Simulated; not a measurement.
{"series": "A molecule breaks one of a surface atom's bonds (the etchant: HF; the proton's relay: none; the surface: β-Si₃N₄(0001) with 6.0 NH₂ and 6.0 NH per nm²; the site: 1; the atom's end groups at first: F; the reacting element: Hf; the kind of bond: one to the solid; the earlier steps' gas: HF)", "what_changes": "the number of earlier steps on that atom", "about": "These values are gathered from the members' own records, and the series may have further members that aren't given here. A pair of members is compared in the methods that have both. The methods disagree on it if two put it in opposite orders, each by more than any stated margin, and it's otherwise too close to tell if one is within that margin. Signs are counted likewise. A percentage is null where the mean size is within the margin. Agreement between methods doesn't show that they're right.", "quantities": [{"quantity": "the adsorption energy, in eV", "methods_and_checks": [{"for": ["0, (*N)₂(*NH)HfF, bond to *NH (a back bond)"], "about": "Plane-wave PAW DFT on slabs in VASP 6.6.1, with no zero-point terms. A learned potential proposed the structures, r²SCAN+rVV10 converged them, and any other method is a single point on those. Where 17 saddles from the same search were set against experiments, mostly for small molecules on silicon and metals, r²SCAN+rVV10's energy from the gas was off by 0.38 eV on average (70% of their mean size), and too low in 16. Against seven measured activation energies of eliminations from silanes, halodisilanes and germanes in the gas, r²SCAN+rVV10 with zero-point terms was off by 0.18 eV on average (8%), and missed our mark on the changes between like reactions (0.28 eV off, or about 100% of their mean size). On those molecules ωB97M-V (7%) and CCSD(T) (5%) met our marks. The highest step of one atom's removal didn't predict the measured activation energies of eight whole etches of Si and SiO₂, and missed our mark. Three of those, all by halogens or their atoms, had a stage for which no path to a stable product was found, and the other five were off by 0.8 eV on average (about 80%). These checks, and any counts of repeated searches, are from calculations in our DFT code, another code. The quickest 26 of 28 steps that were searched afresh in both codes had the same sort of outcome, though in one a search found only a part of the path. Their r²SCAN+rVV10 barriers and other energies differed by a mean 0.018 eV (under 2%), and by at most 0.05 eV but for two reaction energies (0.13 and 0.28 eV), whose searches probably found different products. The other 2 weren't compared. RPBE has no dispersion term, so can put a state that dispersion binds, as it does a large adsorbed molecule, far too high. The methods' agreement is therefore also counted without it. A value “on a cluster” is a hybrid's on the slab, corrected to the named method on a cluster that is cut from it, and so isn't independent of that hybrid's."}, {"for": ["1, (*N)₂HfF₂, bond to *N (a back bond)"], "about": "Plane-wave PAW DFT on slabs in VASP 6.6.1, with no zero-point terms. A learned potential proposed the structures, r²SCAN+rVV10 converged them, and any other method is a single point on those. Where 17 saddles from the same search were set against experiments, mostly for small molecules on silicon and metals, r²SCAN+rVV10's energy from the gas was off by 0.38 eV on average (70% of their mean size), and too low in 16. Against seven measured activation energies of eliminations from silanes, halodisilanes and germanes in the gas, r²SCAN+rVV10 with zero-point terms was off by 0.18 eV on average (8%), and missed our mark on the changes between like reactions (0.28 eV off, or about 100% of their mean size). On those molecules ωB97M-V (7%) and CCSD(T) (5%) met our marks. The highest step of one atom's removal didn't predict the measured activation energies of eight whole etches of Si and SiO₂, and missed our mark. Three of those, all by halogens or their atoms, had a stage for which no path to a stable product was found, and the other five were off by 0.8 eV on average (about 80%). These checks, and any counts of repeated searches, are from calculations in our DFT code, another code. The quickest 26 of 28 steps that were searched afresh in both codes had the same sort of outcome, though in one a search found only a part of the path. Their r²SCAN+rVV10 barriers and other energies differed by a mean 0.018 eV (under 2%), and by at most 0.05 eV but for two reaction energies (0.13 and 0.28 eV), whose searches probably found different products. The other 2 weren't compared. RPBE has no dispersion term, so can put a state that dispersion binds, as it does a large adsorbed molecule, far too high. The methods' agreement is therefore also counted without it."}], "members": [{"member": "0, (*N)₂(*NH)HfF, bond to *NH (a back bond)", "note": "Its own record lists a doubt. The bond may stay as a dative one, so this is an addition across it.", "r²SCAN+rVV10": -0.82, "HSE06-D3(BJ)": -0.7, "rev-vdW-DF2": -0.75, "RPBE": -0.42, "ωB97M-V on a cluster": -0.67}, {"member": "1, (*N)₂HfF₂, bond to *N (a back bond)", "note": "Its own record lists a doubt.", "r²SCAN+rVV10": -0.86, "HSE06-D3(BJ)": -0.73, "rev-vdW-DF2": -0.79, "RPBE": -0.41}], "agreement": {"margin": 0.03, "all methods but RPBE and ωB97M-V on a cluster": {"on_each_member's_sign": {"agree": 2, "disagree": 0}, "on_each_pair's_order": {"agree": 0, "disagree": 0, "too_close_to_tell": 1}}, "all methods": {"on_each_member's_sign": {"agree": 2, "disagree": 0}, "on_each_pair's_order": {"agree": 0, "disagree": 0, "too_close_to_tell": 1}}, "HSE06-D3(BJ) against r²SCAN+rVV10": {"on_each_member's_sign": {"agree": 2, "disagree": 0}, "on_each_pair's_order": {"agree": 0, "disagree": 0, "too_close_to_tell": 1}, "mean_difference": 0.125, "mean_absolute_difference_as_percent_of_the_mean_size": 14.9, "mean_absolute_difference_in_changes_between_members_as_percent_of_their_mean_size": 25.0}, "rev-vdW-DF2 against r²SCAN+rVV10": {"on_each_member's_sign": {"agree": 2, "disagree": 0}, "on_each_pair's_order": {"agree": 1, "disagree": 0}, "mean_difference": 0.07, "mean_absolute_difference_as_percent_of_the_mean_size": 8.3, "mean_absolute_difference_in_changes_between_members_as_percent_of_their_mean_size": 0.0}, "RPBE against r²SCAN+rVV10": {"on_each_member's_sign": {"agree": 2, "disagree": 0}, "on_each_pair's_order": {"agree": 0, "disagree": 0, "too_close_to_tell": 1}, "mean_difference": 0.425, "mean_absolute_difference_as_percent_of_the_mean_size": 50.6, "mean_absolute_difference_in_changes_between_members_as_percent_of_their_mean_size": 125.0}}}, {"quantity": "the reaction energy, in eV", "methods_and_checks": [{"for": ["0, (*N)₂(*NH)HfF, bond to *NH (a back bond)"], "about": "Plane-wave PAW DFT on slabs in VASP 6.6.1, with no zero-point terms. A learned potential proposed the structures, r²SCAN+rVV10 converged them, and any other method is a single point on those. Where 17 saddles from the same search were set against experiments, mostly for small molecules on silicon and metals, r²SCAN+rVV10's energy from the gas was off by 0.38 eV on average (70% of their mean size), and too low in 16. Against seven measured activation energies of eliminations from silanes, halodisilanes and germanes in the gas, r²SCAN+rVV10 with zero-point terms was off by 0.18 eV on average (8%), and missed our mark on the changes between like reactions (0.28 eV off, or about 100% of their mean size). On those molecules ωB97M-V (7%) and CCSD(T) (5%) met our marks. The highest step of one atom's removal didn't predict the measured activation energies of eight whole etches of Si and SiO₂, and missed our mark. Three of those, all by halogens or their atoms, had a stage for which no path to a stable product was found, and the other five were off by 0.8 eV on average (about 80%). These checks, and any counts of repeated searches, are from calculations in our DFT code, another code. The quickest 26 of 28 steps that were searched afresh in both codes had the same sort of outcome, though in one a search found only a part of the path. Their r²SCAN+rVV10 barriers and other energies differed by a mean 0.018 eV (under 2%), and by at most 0.05 eV but for two reaction energies (0.13 and 0.28 eV), whose searches probably found different products. The other 2 weren't compared. RPBE has no dispersion term, so can put a state that dispersion binds, as it does a large adsorbed molecule, far too high. The methods' agreement is therefore also counted without it. A value “on a cluster” is a hybrid's on the slab, corrected to the named method on a cluster that is cut from it, and so isn't independent of that hybrid's."}, {"for": ["1, (*N)₂HfF₂, bond to *N (a back bond)", "2, (*N)HfF₃, bond to *N (a back bond)"], "about": "Plane-wave PAW DFT on slabs in VASP 6.6.1, with no zero-point terms. A learned potential proposed the structures, r²SCAN+rVV10 converged them, and any other method is a single point on those. Where 17 saddles from the same search were set against experiments, mostly for small molecules on silicon and metals, r²SCAN+rVV10's energy from the gas was off by 0.38 eV on average (70% of their mean size), and too low in 16. Against seven measured activation energies of eliminations from silanes, halodisilanes and germanes in the gas, r²SCAN+rVV10 with zero-point terms was off by 0.18 eV on average (8%), and missed our mark on the changes between like reactions (0.28 eV off, or about 100% of their mean size). On those molecules ωB97M-V (7%) and CCSD(T) (5%) met our marks. The highest step of one atom's removal didn't predict the measured activation energies of eight whole etches of Si and SiO₂, and missed our mark. Three of those, all by halogens or their atoms, had a stage for which no path to a stable product was found, and the other five were off by 0.8 eV on average (about 80%). These checks, and any counts of repeated searches, are from calculations in our DFT code, another code. The quickest 26 of 28 steps that were searched afresh in both codes had the same sort of outcome, though in one a search found only a part of the path. Their r²SCAN+rVV10 barriers and other energies differed by a mean 0.018 eV (under 2%), and by at most 0.05 eV but for two reaction energies (0.13 and 0.28 eV), whose searches probably found different products. The other 2 weren't compared. RPBE has no dispersion term, so can put a state that dispersion binds, as it does a large adsorbed molecule, far too high. The methods' agreement is therefore also counted without it."}], "members": [{"member": "0, (*N)₂(*NH)HfF, bond to *NH (a back bond)", "note": "Its own record lists a doubt. The bond may stay as a dative one, so this is an addition across it.", "r²SCAN+rVV10": -1.74, "HSE06-D3(BJ)": -1.52, "rev-vdW-DF2": -1.53, "RPBE": -1.02, "ωB97M-V on a cluster": -1.65}, {"member": "1, (*N)₂HfF₂, bond to *N (a back bond)", "note": "Its path reached no stable product."}, {"member": "2, (*N)HfF₃, bond to *N (a back bond)", "note": "Its own record lists a doubt.", "r²SCAN+rVV10": 0.54, "HSE06-D3(BJ)": 0.67, "rev-vdW-DF2": 0.33, "RPBE": -0.53}], "agreement": {"margin": 0.03, "all methods but RPBE and ωB97M-V on a cluster": {"on_each_member's_sign": {"agree": 2, "disagree": 0}, "on_each_pair's_order": {"agree": 1, "disagree": 0}}, "all methods": {"on_each_member's_sign": {"agree": 1, "disagree": 1}, "on_each_pair's_order": {"agree": 1, "disagree": 0}}, "HSE06-D3(BJ) against r²SCAN+rVV10": {"on_each_member's_sign": {"agree": 2, "disagree": 0}, "on_each_pair's_order": {"agree": 1, "disagree": 0}, "mean_difference": 0.175, "mean_absolute_difference_as_percent_of_the_mean_size": 15.4, "mean_absolute_difference_in_changes_between_members_as_percent_of_their_mean_size": 3.9}, "rev-vdW-DF2 against r²SCAN+rVV10": {"on_each_member's_sign": {"agree": 2, "disagree": 0}, "on_each_pair's_order": {"agree": 1, "disagree": 0}, "mean_difference": 0.0, "mean_absolute_difference_as_percent_of_the_mean_size": 18.4, "mean_absolute_difference_in_changes_between_members_as_percent_of_their_mean_size": 18.4}, "RPBE against r²SCAN+rVV10": {"on_each_member's_sign": {"agree": 1, "disagree": 1}, "on_each_pair's_order": {"agree": 1, "disagree": 0}, "mean_difference": -0.175, "mean_absolute_difference_as_percent_of_the_mean_size": 78.5, "mean_absolute_difference_in_changes_between_members_as_percent_of_their_mean_size": 78.5}}}]}